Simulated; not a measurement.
{"formula": "Rb2Tl3InBr6", "space_group": "C2/m", "property": "Bader charges", "method": {"name": "r²SCAN+rVV10, with Bader's analysis of the density", "program": "our DFT code", "known_error": "In our tests on over 100 crystals, our DFT code's and VASP's mean charges of an element differed by 0.01 e in the median, and by about 0.3 e at most, in perchlorates, where our DFT code's match a calculation with all the electrons."}, "notes": ["A Bader charge is not an oxidation state: in a salt it's usually smaller, and in an alloy it also counts how the atoms share the space.", "Our own script averages the atoms' charges, and gives any maximum of the density on a bond between two like atoms of a non-metal or metalloid to those atoms.", "The values leave out spin–orbit coupling.", "The remaining notes are on the crystal's structure and ground state.", "Without spin–orbit coupling, the gap in r²SCAN+rVV10 of a halide of Tl or Pb is typically about 10% too narrow.", "With spin–orbit coupling a gap in r²SCAN+rVV10 is usually too narrow, so it needn't be nearer the real one than the gap without."], "values": {"mean_charges_e": {"Rb": 0.83, "Tl": 0.67, "In": 0.72, "Br": -0.73}, "mean_basin_volumes_Å3": {"Rb": 28.7, "Tl": 33.6, "In": 32.8, "Br": 42.3}}, "structure": {"cell": {"a": 20.576, "b": 4.722, "c": 9.442, "beta": 103.38}, "sites": [["Rb", "4i", 0.3349, 0, 0.1698], ["Tl", "2a", 0, 0, 0], ["Tl", "4i", 0.3322, 0, 0.6663], ["In", "2c", 0, 0, 0.5], ["Br", "4i", 0.1644, 0, 0.5763], ["Br", "4i", 0.1653, 0, 0.0861], ["Br", "4i", 0.4971, 0, 0.7469]], "relaxed_in": "r²SCAN+rVV10", "starting_structure": "a calculated one from the Alexandria database"}, "ground_state": {"method": "r²SCAN+rVV10", "program": "our DFT code", "energy_above_hull_meV_per_atom": 38, "magnetic_order": "none"}, "run_times": {"this_property": ["Our DFT code, r²SCAN+rVV10 single point with Bader charges (12 atoms, 96 k-points): 16 s on 16 vCPUs (Intel Xeon)."]}}